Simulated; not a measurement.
{"formula": "AgInSe2", "space_group": "I-42d", "property": "band gap's change with temperature", "method": {"name": "the non-adiabatic theory of Allen, Heine and Cardona, with r²SCAN's electrons and harmonic phonons from displaced atoms in a supercell", "program": "VASP 6.6.1, with our DFT code for the Born charges and the electronic permittivity; UPET 0.3.1 for the learned potentials; phonopy 4.13.0 to test the phonons; and our own scripts for the force constants, the longest polar waves and Fröhlich's estimate", "known_error": "In our tests on tetrahedral group IV, III–V and II–VI semiconductors, 12 slopes near 300 K were typically 12% off measurement, mostly too gentle, and 15 zero-point shifts 40% off (most against the values in Miglio et al., arXiv:2011.12765), mostly too large in size, but other crystals may err far more: in LiH the method missed nearly all of the gap's measured fall from 0 to 300 K."}, "notes": ["Each shift, and each change of the cell, is from the static crystal, whose atoms are at rest. A band edge's shift is positive upward in energy. The edges' wave vectors are the ground state's, and a real or warm crystal may order its valleys otherwise. Excitons, spin–orbit coupling and the phonons' anharmonicity are left out.", "The phonons were calculated in one supercell, of 64 atoms and with one wave vector for its electrons, and interpolated to a mesh of 16×16×16, with a correction for longer polar waves.", "The interpolation has the atoms' dipoles but not their quadrupoles, which overstates the piezoelectric coupling to sound, and can steepen the gap's fall by a few hundredths of a meV/K.", "The vibrations are calculated without rVV10, in the cell that was relaxed with it.", "The real gap of some compounds of Ag widens with warming. If this is such a crystal, even the slope's sign may be wrong. After our tests, and with our DFT code, this method gave PbTe +0.03 meV/K in all and −0.08 at a fixed lattice, against a measured +0.3 to +0.5 (quoted in arXiv:1809.02643).", "Fröhlich's binding, αħω, is what the field of the polar phonons alone would give a carrier at its band edge, and is only for comparison. Its mass is the square of the mean of √m over directions and over the edge's bands, a polar phonon's energy from the edge.", "The remaining notes are on the crystal's structure and ground state.", "r²SCAN+rVV10 puts Cu's and Ag's filled d levels too high, so such a compound's gap is typically 0.6 to 1.1 eV too narrow, and can close."], "caution": "Some of these results are doubtful; see the notes after them.", "values": {"slope_at_300_K_meV_per_K": null, "zero_point_shift_meV": null, "shift_at_300_K_meV": null, "change_from_0_to_300_K_meV": null, "band_gap_at_300_K_in_r²SCAN+rVV10_eV": null, "by_vibrations_at_a_fixed_lattice": {"slope_at_300_K_meV_per_K": 0.12, "zero_point_shift_meV": -25, "shift_at_300_K_meV": 22}, "valence_edge_at_a_fixed_lattice": {"at": "Γ", "slope_at_300_K_meV_per_K": -0.13, "zero_point_shift_meV": 13, "shift_at_300_K_meV": -29}, "conduction_edge_at_a_fixed_lattice": {"at": "Γ", "slope_at_300_K_meV_per_K": 0.0, "zero_point_shift_meV": -11, "shift_at_300_K_meV": -8}, "frohlich_coupling": {"hole": 0.43, "electron": 0.19}, "frohlich_binding_meV": {"hole": 10, "electron": 4}, "frohlich_mass_m_e": {"hole": 0.33, "electron": 0.063}, "mean_electronic_permittivity": 8.5, "mean_static_permittivity": 11.4, "mean_polar_phonon_meV": 23, "mean_phonon_meV": 15, "rms_displacement_along_one_axis_pm": {"Se": {"0 K": 4.8, "300 K": 14.4}, "Ag": {"0 K": 5.8, "300 K": 20.9}, "In": {"0 K": 4.4, "300 K": 13.4}}}, "measured": ["The measured band gap is 1.24 eV, at 80 K, by optical absorption, on a single crystal, taken here to be of the form with space group I-42d (Bodnar, 2008).", "A measured gap includes the effects of vibrations and of spin–orbit coupling, which usually narrow it, and an optical one is lower again by the exciton's binding. Where the gap is indirect, a value that isn't said to be direct or indirect may be the lowest direct gap.", "Measured: electronic permittivity 7.2 (298 K).", "Measured: static permittivity 11.94 (chalcopyrite, in the basal plane).", "Measured: static permittivity 11.94 (in the basal plane, 300 K, infrared reflectivity).", "Measured: static permittivity 10.73 (along c, 300 K, infrared reflectivity)."], "structure": {"cell": {"a": 6.117, "c": 11.803}, "sites": [["Ag", "4a", 0, 0, 0], ["In", "4b", 0, 0, 0.5], ["Se", "8d", 0.2555, 0.25, 0.125]], "relaxed_in": "r²SCAN+rVV10", "starting_structure": "a measured one from the Crystallography Open Database"}, "ground_state": {"method": "r²SCAN+rVV10", "program": "our DFT code", "energy_above_hull_meV_per_atom": 0, "band_gap_eV": 0.37, "magnetic_order": "none"}, "notes_on_the_results": {"notes": ["The thermal expansion is left out, since in the learned potential PET-OMAD, which relaxes the structure in place of DFT, some modes change so steeply with strain that the approximation fails by 300 K, as it does near a soft mode or in a very anharmonic crystal.", "Taken at face value it gives a mean linear coefficient of 0.0 × 10⁻⁶/K.", "Without the expansion there are no totals, and the values at a fixed lattice aren't those of a real crystal.", "Halving that mesh moves the shifts at 0 and 300 K by 9 and 0 meV, and the slope by 0.03 meV/K.", "The gap is narrower than any on which the supercell's one wave vector has been tested, so that may screen the vibrations wrongly.", "Ag moves so far that anharmonicity, which is left out, probably matters at 300 K.", "In VASP's runs for the vibrations, the gap between the wave vectors of the ground state's edges is 0.38 eV before any shift."]}, "run_times": {"this_property": ["Our DFT code, r²SCAN single point (8 atoms, 200 k-points): 11 s on 4 vCPUs (AMD EPYC).", "Our DFT code, r²SCAN DFPT permittivity and Born charges with their ground state (8 atoms, 200 k-points, further k-points of its own for the field's response): 52 s on 16 vCPUs (AMD EPYC).", "The learned potential PET-OMAD, relaxation, and quasi-harmonic phonons in supercells (8-atom unit cell): 1.9 min on 4 vCPUs (AMD EPYC)."]}}